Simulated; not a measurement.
{"material": "HfO2 with Sr on 3.12% of the cation sites and compensating vacancies on 1.56% of the O sites, as a (001) film at -2% biaxial strain", "series": ["Fluorite oxides with 1 Sr on cation sites and 1 anion vacancy, in a cell of 32 formula units, as a (001) film at -2% strain: the host changes", "HfO2 with 1 Sr on cation sites and 1 anion vacancy, in a cell of 32 formula units, as a (001) film: the strain changes", "HfO2 with 1 X on cation sites and 1 anion vacancy, in a cell of 32 formula units, as a (001) film at -2% strain: the element X changes", "HfO2 with n Sr on cation sites and n anion vacancies, in a cell of 32 formula units, as a (001) film at -2% strain: the number n changes"], "method": "Plane-wave PAW DFT in our DFT code, with static nuclei, in a neutral periodic cell of 32 formula units, Hf31SrO63. Structures were searched with the learned potential PET-MAD, which also proposed the steps, and relaxed on r²SCAN+rVV10's forces at the k-point (¼, ¼, ¼). Values in r²SCAN, PBEsol and LDA are each relaxed again in that functional, on its own lattice, and HSE06's are single points on the r²SCAN+rVV10 structures. Energies, gaps and charges are taken on four k-points that include Γ, after a search for lower electronic states, which also tries spin in the main method, and in the others if the gap is narrow. A gap is between the last filled and the first empty level there, a defect's included. The smooth cutoff is centred at 570 eV, or 510 eV in HSE06. The film is a bulk cell with no surfaces, whose plane is held at this strain from the same composition's stress-free polar phase (positive is tensile). It can stretch and shear out of that plane. The polar phase's long axis is a, its polar and spacer layers alternate along b, and its polar axis is c. Space groups are those of the pure oxides. The starting state was tested for a plateau by relaxing its atoms further, towards 0.001 eV/Å, and then its cell if they moved, and any fall of over 0.5 meV per formula unit was kept. The reversed states and any minimum on a route weren't tested so. The cations are in one fixed quasi-random arrangement. Coordinations are Hoppe's effective ones, with their weighted bond lengths. The dopants' and vacancies' sites aren't searched again in the reversed state, so it can differ in energy. Uniform reversal is a climbing elastic band on which the rows of anions along c are held in step, as is the ions' net shift along a and b. The atoms are otherwise free. A barrier is its top over the starting state. That top wasn't tested for a second unstable direction, so a lower way may lie beside it. The polarisation is half the charge that a reversal moves along c, by Berry phases. Those phases, and the images' and the reversed state's energies, are at (¼, ¼, ¼). The steepest slope is the field along c at which the band's own path would run downhill throughout. Nothing is relaxed in a field, so it only estimates the intrinsic coercive field. Real films switch by nuclei and moving walls, at lower fields. The free path holds no atoms, and its barrier depends on the cell's size. It was searched with PET-MAD, on which its way between the saddles rests. The other methods have only the saddle that is highest in the main one.", "known_errors": ["The checks against measurements give mean differences, for r²SCAN+rVV10 unless another method is named. Our marks were set beforehand. A value's is in brackets, and changes between compositions or stresses have to be within 50% of their size, with 80% going the right way.", "The polarisation by the tetragonal route, against spontaneous ones inferred from Y-doped HfO2 films: 12% off on 3 values (mark 20%). This met our marks.", "That polarisation, against √3 times the remanent one of (111) HfO2 films with Ce, Y or Zr: 2.1 times as large on 5 values (mark 20%); the changes are 46% off; 2 of 2 go the right way. This missed our marks. A remanent value counts only the part of a film that is polar and switches.", "The steepest slope of a uniform reversal's energy against its polarisation, on the route where it's least, against the coercive fields along c of (111) HfO2 films with Ce, Y or Zr: 7.7 times as large on 5 values (mark 50%). This missed our marks. Films switch by nuclei and moving walls.", "Barriers have no measured values. Other dopants weren't checked, nor the effects of vacancies or strain.", "VASP's r²SCAN+rVV10 differs by 4% on 22 barriers (of 74 meV per formula unit on average).", "In undoped crystals, on 24 barriers (of 106 meV per formula unit on average), the differences from the RPA are 5% for r²SCAN+rVV10, 7% for r²SCAN, 5% for PBEsol, 9% for LDA and 12% for HSE06.", "The free path is searched twice, the second time harder, and the lower sound one is kept. ", "Our DFT code warns that the Berry phases' mesh is coarse, but 2×2×4 k-points changed 15 polarisations by 0.3% at most.", "Another quasi-random arrangement of the dopants changed 48 uniform barriers by 11% on average, and 37 meV per formula unit at most."], "doubts": ["Some of these results are doubtful; see the notes after them."], "starting_state": {"r²SCAN+rVV10": {"a_b_c_A": [5.138, 4.922, 5.135], "angles_deg": [90.0, 90.1, 90.0], "volume_per_cation_site_A3": 32.46, "by_element": {"Sr": {"coordination": 6.2, "bond_A": 2.418, "bader_charge_e": 1.58}, "Hf": {"coordination": 6.7, "bond_A": 2.113, "bader_charge_e": 2.72}, "O": {"coordination": 3.4, "bond_A": 2.113, "bader_charge_e": -1.36}}, "mean_anion_shifts_from_fluorite_A": {"tetragonal_along_a": 0.335, "polar_along_c": 0.297, "antipolar_along_c": 0.299}, "mean_stress_in_the_plane_GPa": -9.9}, "gap_eV": {"r²SCAN+rVV10": 4.26, "HSE06": 5.38}}, "uniform_reversal": {"by the tetragonal structure": {"motion": "The threefold oxygens go back through their fluorite sites, and the same layers end polar.", "barrier_meV_per_formula_unit": {"r²SCAN+rVV10": 80.1, "r²SCAN": 87.2, "PBEsol": 72.4, "LDA": 68.7, "HSE06": 72.4}, "polarisation_uC_per_cm2": {"r²SCAN+rVV10": 55.0, "r²SCAN": 53.5, "PBEsol": 55.1, "LDA": 56.6}, "steepest_slope_as_a_field_there_and_back_MV_per_cm": {"r²SCAN+rVV10": [20.3, 10.8], "r²SCAN": [23.7, 13.4], "PBEsol": [19.3, 10.0], "LDA": [18.1, 9.2]}, "reversed_state's_energy_meV_per_formula_unit": {"r²SCAN+rVV10": 38.5, "r²SCAN": 36.1, "PBEsol": 33.4, "LDA": 35.1}, "r²SCAN+rVV10": {"tetragonal_minimum": "a distorted one, in which only 52% of the Hf and Zr that could have eight bonds keep them", "anions'_mean_travel_against_the_cations_A": 0.559, "effective_charge_of_an_anion_over_that_travel_e": -2.02, "images": {"charge_switched_uC_per_cm2": [0.0, 6.9, 14.5, 23.2, 32.7, 47.7, 58.3, 66.7, 75.4, 84.0, 95.8, 103.8, 109.9], "energy_meV_per_formula_unit": [0.0, 13.6, 43.8, 70.6, 80.0, 66.9, 57.2, 64.2, 70.1, 73.4, 63.2, 46.2, 38.5], "largest_force_left_eV_per_A": 0.04}}, "top": {"r²SCAN+rVV10": {"a_b_c_A": [5.138, 4.922, 5.137], "angles_deg": [90.0, 90.5, 90.0], "volume_per_cation_site_A3": 32.48, "by_element": {"Sr": {"coordination": 6.8, "bond_A": 2.42, "bader_charge_e": 1.58}, "Hf": {"coordination": 6.5, "bond_A": 2.114, "bader_charge_e": 2.73}, "O": {"coordination": 3.3, "bond_A": 2.117, "bader_charge_e": -1.37}}, "mean_anion_shifts_from_fluorite_A": {"tetragonal_along_a": 0.267, "polar_along_c": 0.122, "antipolar_along_c": 0.091}, "mean_stress_in_the_plane_GPa": -10.0}, "gap_eV": {"r²SCAN+rVV10": 4.67, "HSE06": 5.82}}}, "with the layers changing roles": {"motion": "The spacer layers turn polar as the polar ones turn into spacers. Halfway is the Pbcn structure, or the tetragonal one where the antipolar shift vanishes.", "barrier_meV_per_formula_unit": {"r²SCAN+rVV10": 88.5, "r²SCAN": 86.7, "PBEsol": 80.1, "LDA": 78.4, "HSE06": 79.2}, "polarisation_uC_per_cm2": {"r²SCAN+rVV10": 55.7, "r²SCAN": 54.0, "PBEsol": 55.7, "LDA": 57.4}, "steepest_slope_as_a_field_there_and_back_MV_per_cm": {"r²SCAN+rVV10": [16.4, 15.1], "r²SCAN": [16.1, 15.0], "PBEsol": [15.0, 13.8], "LDA": [14.8, 13.6]}, "reversed_state's_energy_meV_per_formula_unit": {"r²SCAN+rVV10": 29.3, "r²SCAN": 27.6, "PBEsol": 27.3, "LDA": 29.2}, "antipolar_shift_near_halfway_A": {"r²SCAN+rVV10": 0.04, "r²SCAN": 0.04, "PBEsol": 0.03, "LDA": 0.02}, "r²SCAN+rVV10": {"anions'_mean_travel_against_the_cations_A": 0.567, "effective_charge_of_an_anion_over_that_travel_e": -2.02, "images": {"charge_switched_uC_per_cm2": [0.0, 8.3, 16.3, 23.2, 28.9, 34.3, 39.6, 50.3, 65.8, 80.0, 91.8, 102.2, 111.4], "energy_meV_per_formula_unit": [0.0, 13.3, 39.0, 59.1, 70.6, 76.3, 77.6, 74.4, 78.7, 88.3, 74.8, 44.9, 29.3], "largest_force_left_eV_per_A": 0.03}}, "top": {"r²SCAN+rVV10": {"a_b_c_A": [5.138, 4.922, 5.137], "angles_deg": [90.4, 89.7, 90.0], "volume_per_cation_site_A3": 32.48, "by_element": {"Sr": {"coordination": 6.8, "bond_A": 2.395, "bader_charge_e": 1.58}, "Hf": {"coordination": 6.5, "bond_A": 2.112, "bader_charge_e": 2.73}, "O": {"coordination": 3.3, "bond_A": 2.115, "bader_charge_e": -1.37}}, "mean_anion_shifts_from_fluorite_A": {"tetragonal_along_a": 0.266, "polar_along_c": -0.1, "antipolar_along_c": 0.099}, "mean_stress_in_the_plane_GPa": -10.9}, "gap_eV": {"r²SCAN+rVV10": 4.45, "HSE06": 5.59}}}, "across the cation planes": {"motion": "The threefold oxygens go on through a plane of cations, by the Pbcm structure. That moves charge the opposite way to the other two routes.", "barrier_meV_per_formula_unit": {"r²SCAN+rVV10": 142.6, "r²SCAN": 152.4, "PBEsol": 141.0, "LDA": 140.1, "HSE06": 160.3}, "polarisation_uC_per_cm2": {"r²SCAN+rVV10": 64.4, "r²SCAN": 65.5, "PBEsol": 64.7, "LDA": 65.0}, "steepest_slope_as_a_field_there_and_back_MV_per_cm": {"r²SCAN+rVV10": [21.7, 20.6], "r²SCAN": [22.0, 21.8], "PBEsol": [21.9, 21.0], "LDA": [23.6, 21.6]}, "reversed_state's_energy_meV_per_formula_unit": {"r²SCAN+rVV10": -0.1, "r²SCAN": -0.1, "PBEsol": -0.2, "LDA": -0.2}, "r²SCAN+rVV10": {"anions'_mean_travel_against_the_cations_A": 0.67, "effective_charge_of_an_anion_over_that_travel_e": -1.98, "images": {"charge_switched_uC_per_cm2": [0.0, 7.6, 17.1, 28.0, 40.1, 53.5, 69.0, 79.4, 101.2, 116.4, 128.8], "energy_meV_per_formula_unit": [0.0, 11.4, 48.1, 94.5, 130.5, 142.5, 127.0, 131.1, 87.0, 25.0, -0.1], "largest_force_left_eV_per_A": 0.07}}, "top": {"r²SCAN+rVV10": {"a_b_c_A": [5.138, 4.922, 5.103], "angles_deg": [90.4, 90.3, 90.0], "volume_per_cation_site_A3": 32.27, "by_element": {"Sr": {"coordination": 6.1, "bond_A": 2.437, "bader_charge_e": 1.58}, "Hf": {"coordination": 6.3, "bond_A": 2.107, "bader_charge_e": 2.71}, "O": {"coordination": 3.1, "bond_A": 2.101, "bader_charge_e": -1.36}}, "mean_anion_shifts_from_fluorite_A": {"tetragonal_along_a": 0.373, "polar_along_c": 0.573, "antipolar_along_c": 0.58}, "mean_stress_in_the_plane_GPa": -6.0}, "gap_eV": {"r²SCAN+rVV10": 3.86, "HSE06": 4.98}}}}, "easiest_uniform_route": {"r²SCAN+rVV10": "by the tetragonal structure", "r²SCAN": "with the layers changing roles or by the tetragonal structure (within 2 meV)", "PBEsol": "by the tetragonal structure", "LDA": "by the tetragonal structure", "HSE06": "by the tetragonal structure"}, "lowest_free_path_found": {"search": "PET-MAD relaxed 14 paths, towards 3 reversed states. The one that was kept, by its r²SCAN+rVV10 top, began as the route across the cation planes, taken by single rows of oxygen. It has 7 high summits in PET-MAD, of which r²SCAN+rVV10 refined 1.", "barrier_meV_per_formula_unit": {"r²SCAN+rVV10": 30.0, "r²SCAN": 30.3, "PBEsol": 28.5, "LDA": 30.5, "HSE06": 31.6}, "PET-MAD": {"deepest_well_on_the_way_under_both_polar_states_meV_per_formula_unit": 37}, "r²SCAN+rVV10": {"barrier_eV_per_cell": 0.96, "barrier_over_the_lowest_uniform_one": 0.37, "rows_of_oxygen_at_the_top": {"under a fifth of the way": 7, "on their way": 1, "over four fifths of the way": 0}}, "top": {"r²SCAN+rVV10": {"a_b_c_A": [5.138, 4.922, 5.148], "angles_deg": [88.7, 89.9, 90.0], "volume_per_cation_site_A3": 32.54, "by_element": {"Sr": {"coordination": 6.2, "bond_A": 2.423, "bader_charge_e": 1.58}, "Hf": {"coordination": 6.6, "bond_A": 2.11, "bader_charge_e": 2.72}, "O": {"coordination": 3.3, "bond_A": 2.109, "bader_charge_e": -1.36}}, "mean_anion_shifts_from_fluorite_A": {"tetragonal_along_a": 0.334, "polar_along_c": 0.365, "antipolar_along_c": 0.373}, "mean_stress_in_the_plane_GPa": -9.0}, "gap_eV": {"r²SCAN+rVV10": 4.32, "HSE06": 5.45}}}, "changes": {"from": "HfO2 with Sr on 3.12% of the cation sites and compensating vacancies on 1.56% of the O sites, as a (001) film at 0% biaxial strain", "the barrier to uniform reversal by the tetragonal structure, in meV per formula unit": {"r²SCAN+rVV10": 3.6, "r²SCAN": 13.2, "PBEsol": 1.5, "LDA": 0.0, "HSE06": 1.7, "methods_agree_on_the_sign": "too close to tell"}, "the barrier to uniform reversal with the layers changing roles, in meV per formula unit": "Not compared, as the two cases' bands pass by different structures halfway.", "the barrier to uniform reversal across the cation planes, in meV per formula unit": {"r²SCAN+rVV10": -20.5, "r²SCAN": -22.8, "PBEsol": -22.6, "LDA": -20.0, "HSE06": -29.9, "methods_agree_on_the_sign": "yes"}, "the barrier on the lowest free path found, in meV per formula unit": {"r²SCAN+rVV10": -6.0, "r²SCAN": -6.6, "PBEsol": -5.5, "LDA": -4.8, "HSE06": -6.8, "methods_agree_on_the_sign": "yes"}, "the polarisation that reverses by the tetragonal structure, in μC/cm²": {"r²SCAN+rVV10": 5.7, "r²SCAN": 6.0, "PBEsol": 5.5, "LDA": 4.7, "methods_agree_on_the_sign": "yes"}, "the polarisation that reverses across the cation planes, in μC/cm²": {"r²SCAN+rVV10": -1.4, "r²SCAN": -1.6, "PBEsol": -1.0, "LDA": -0.4, "methods_agree_on_the_sign": "yes"}}, "r²SCAN+rVV10_structure_at_the_top_by_the_tetragonal_structure": {"cell_A": [[10.277, 0.0, 0.0], [0.0, 9.844, 0.0], [-0.095, 0.006, 10.274]], "fractional_positions": {"Sr": "0.9875 0.9839 0.0096", "Hf": "0.0175 0.0117 0.5097; 0.9988 0.2453 0.2497; 0.0025 0.2523 0.7640; 0.9966 0.5103 0.0184; 0.0021 0.4995 0.5046; 0.9871 0.7489 0.2753; 0.0080 0.7392 0.7560; 0.2460 0.9970 0.2564; 0.2432 0.9990 0.7594; 0.2479 0.2404 0.0050; 0.2547 0.2506 0.5037; 0.2454 0.5036 0.2581; 0.2457 0.4995 0.7624; 0.2549 0.7406 0.0116; 0.2580 0.7464 0.5109; 0.5063 0.0056 0.0075; 0.5061 0.0050 0.5077; 0.4824 0.2453 0.2555; 0.4856 0.2474 0.7557; 0.5051 0.5029 0.0141; 0.5095 0.5015 0.5181; 0.4932 0.7425 0.2627; 0.4954 0.7465 0.7558; 0.7349 0.0155 0.2581; 0.7419 0.0193 0.7574; 0.7539 0.2492 0.0111; 0.7652 0.2403 0.5071; 0.7447 0.4946 0.2704; 0.7540 0.5021 0.7673; 0.7416 0.7472 0.0344; 0.7592 0.7534 0.5248", "O": "0.1425 0.1299 0.1365; 0.1093 0.1369 0.3803; 0.1488 0.1328 0.6293; 0.1136 0.1228 0.8720; 0.0955 0.3786 0.1320; 0.1534 0.3849 0.3873; 0.0964 0.3836 0.6355; 0.1537 0.3673 0.8795; 0.1411 0.6290 0.1385; 0.1074 0.6340 0.3942; 0.1486 0.6367 0.6437; 0.1072 0.6144 0.8891; 0.1016 0.8755 0.1835; 0.1720 0.9006 0.4223; 0.0930 0.8916 0.6600; 0.1533 0.8617 0.8925; 0.3892 0.1155 0.1295; 0.3573 0.1231 0.3813; 0.3928 0.1191 0.6303; 0.3580 0.1197 0.8820; 0.3384 0.3609 0.1536; 0.4105 0.3671 0.4064; 0.3436 0.3647 0.6511; 0.4080 0.3645 0.9072; 0.3918 0.6150 0.1436; 0.3564 0.6192 0.3898; 0.3952 0.6163 0.6422; 0.3569 0.6168 0.8917; 0.3488 0.8670 0.1349; 0.4117 0.8739 0.3866; 0.3523 0.8676 0.6395; 0.4145 0.8726 0.8877; 0.6314 0.1389 0.1312; 0.6083 0.1407 0.3820; 0.6391 0.1461 0.6316; 0.6051 0.1429 0.8837; 0.5893 0.3909 0.1683; 0.6635 0.3966 0.4252; 0.5902 0.4037 0.6797; 0.6658 0.4109 0.9250; 0.6405 0.6307 0.1583; 0.6026 0.6470 0.4079; 0.6516 0.6421 0.6564; 0.5996 0.6573 0.9103; 0.5937 0.8847 0.1550; 0.6715 0.9010 0.4183; 0.5966 0.8964 0.6617; 0.7026 0.9168 0.9310; 0.8733 0.1302 0.1449; 0.8633 0.1063 0.3895; 0.8945 0.1155 0.6368; 0.8553 0.1422 0.8773; 0.8464 0.3767 0.1463; 0.9056 0.3607 0.3943; 0.8415 0.3641 0.6507; 0.9048 0.3900 0.8893; 0.8894 0.6239 0.1436; 0.8499 0.6170 0.3943; 0.9005 0.6128 0.6400; 0.8622 0.6628 0.8957; 0.8410 0.8637 0.1786; 0.9241 0.8460 0.4429; 0.8448 0.8566 0.7012"}}, "notes_on_the_results": {"doubts": ["In PET-MAD the free path passes through a structure 37 meV per formula unit below both polar states. The barrier that is given counts from the start, and the climb out of that structure is larger."]}, "run_times": ["tighter r²SCAN+rVV10 relaxations of the phases in our DFT code, 7 runs (95 atoms): 63 to 292 s each on 8 vCPUs (AMD EPYC, Intel Xeon).", "one route's r²SCAN+rVV10 relaxations and elastic bands in our DFT code, with starts and steps from PET-MAD, 4 runs (95 atoms): 638 to 1,244 s each on 8 vCPUs (AMD EPYC, Intel Xeon).", "a search for paths with PET-MAD, and its r²SCAN+rVV10 saddles in our DFT code, 2 runs (95 atoms): 1,224 to 1,543 s each on 16 vCPUs (AMD EPYC, Intel Xeon).", "r²SCAN+rVV10 single points in our DFT code, with a search for lower electronic states and Bader charges (95 atoms): 3,647 s on 8 vCPUs (Intel Xeon).", "the phases, bands and saddle relaxed again in r²SCAN, in our DFT code, with steps from PET-MAD (95 atoms): 2,382 s on 8 vCPUs (Intel Xeon).", "tighter r²SCAN relaxations of the phases in our DFT code (95 atoms): 488 s on 8 vCPUs (AMD EPYC).", "r²SCAN single points in our DFT code, with a search for lower electronic states (95 atoms): 1,106 s on 8 vCPUs (Intel Xeon).", "the phases, bands and saddle relaxed again in PBEsol, in our DFT code, with steps from PET-MAD (95 atoms): 3,875 s on 8 vCPUs (Intel Xeon).", "tighter PBEsol relaxations of the phases in our DFT code (95 atoms): 519 s on 8 vCPUs (Intel Xeon).", "PBEsol single points in our DFT code, with a search for lower electronic states (95 atoms): 233 s on 8 vCPUs (AMD EPYC).", "the phases, bands and saddle relaxed again in LDA, in our DFT code, with steps from PET-MAD (95 atoms): 4,300 s on 8 vCPUs (Intel Xeon).", "tighter LDA relaxations of the phases in our DFT code (95 atoms): 283 s on 8 vCPUs (AMD EPYC).", "LDA single points in our DFT code, with a search for lower electronic states (95 atoms): 238 s on 8 vCPUs (AMD EPYC).", "HSE06 single points in our DFT code, with a search for lower electronic states (95 atoms): 5,947 s on 16 vCPUs (Intel Xeon).", "r²SCAN+rVV10 single points in our DFT code, with a search for lower electronic states and Berry phases (95 atoms): 2,129 s on 8 vCPUs (AMD EPYC).", "r²SCAN single points in our DFT code, with a search for lower electronic states and Berry phases (95 atoms): 3,204 s on 8 vCPUs (Intel Xeon).", "PBEsol single points in our DFT code, with a search for lower electronic states and Berry phases (95 atoms): 1,113 s on 8 vCPUs (Intel Xeon).", "LDA single points in our DFT code, with a search for lower electronic states and Berry phases (95 atoms): 535 s on 8 vCPUs (AMD EPYC)."]}